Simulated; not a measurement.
{"formula": "Na3Sr2NpS6", "space_group": "C2/m", "property": "relaxed structure and formation energy", "method": {"name": "r²SCAN+rVV10", "program": "dft", "known_error": "On compounds of Pa to Cm in our tests, with or without rVV10, it missed over 50 measured formation enthalpies by 0.07 to 0.08 eV per atom and 147 volumes by 2.2% on average."}, "notes": ["A learned potential took the relaxation's first steps, and DFT finished it. No distortion of lower symmetry was looked for, except any that an order of spins or orbitals brings, so the crystal may be unstable against one.", "The values with spin–orbit coupling rest on a further run, with no atom moved and the spins started along c. All the others leave it out. With Pa to Cm we haven't tested the coupling's effect on the formation energy against measurement, and it can differ much between functionals and between programs.", "The hull is built from a list of measured and predicted phases of these elements, in the same method. Most of those were relaxed by a learned potential and then loosely by DFT, which in a few left the potential's cell as it was.", "In our tests the cohesive energies of Th to Cm missed by up to 1 eV per atom.", "A label such as Na1 counts that element's sites, in the structure's order.", "The formation energy is relative to bcc Na, fcc Sr (ferromagnetic in r²SCAN+rVV10, unlike the real metal; the moments lower that metal by about 8 meV per Sr atom), α-Np and orthorhombic S₈.", "Our list of phases has no other structure of this formula, so none was compared.", "A partly filled 5f shell has several states in r²SCAN, and a calculation can end in one that is up to 0.1 eV per atom above the lowest, with another gap and another ranking of the magnetic orders.", "The moments on neptunium are the spins alone, without the orbital moment, which opposes the spin and is usually as large or larger. The real moments on neptunium, and their order, may be quite different, or they may vanish.", "Neptunium has no stable isotope, so this crystal is radioactive.", "r²SCAN+rVV10 can choose the wrong magnetic order, or give one to a crystal that really has none."], "structure": {"cell": {"a": 7.156, "b": 12.411, "c": 6.963, "beta": 110.26}, "sites": [["Na", "2a", 0, 0, 0], ["Na", "4g", 0, 0.331, 0], ["Sr", "4h", 0, 0.1677, 0.5], ["Np", "2d", 0, 0.5, 0.5], ["S", "4i", 0.2801, 0, 0.73], ["S", "8j", 0.2311, 0.3492, 0.7395]], "relaxed_in": "r²SCAN+rVV10", "before_relaxation": {"source": "a calculated one from the Alexandria database", "space_group": "C2/m", "cell": {"a": 7.228, "b": 12.537, "c": 7.069, "beta": 110.17}, "sites": [["Na", "2a", 0, 0, 0], ["Na", "4g", 0, 0.3366, 0], ["Sr", "4h", 0, 0.1675, 0.5], ["Np", "2d", 0, 0.5, 0.5], ["S", "4i", 0.2772, 0, 0.7249], ["S", "8j", 0.2277, 0.3503, 0.7339]]}}, "values": {"formation_energy_eV_per_atom": -1.819, "energy_above_hull_meV_per_atom": 38, "cohesive_energy_eV_per_atom": 4.37, "band_gap_eV": 0.83, "gap_is_direct": true, "least_direct_gap_eV": 0.83, "density_g_per_cm3": 3.86, "volume_Å3_per_atom": 24.17, "magnetic_order": "antiferromagnetic", "kind_of_order_is_decided_in_this_method": true, "net_moment_μB_per_formula_unit": 0.0, "formation_energy_with_spin_orbit_eV_per_atom": -1.828, "band_gap_with_spin_orbit_eV": 0.84, "dimensions_of_bonding": 3, "is_polar": false, "nearest_neighbours_Å": {"Np–S": 2.61, "Na–S": 2.84, "Sr–S": 2.95}, "neighbours": {"Na1": "6 S (4 at 2.84 and 2 at 3.19 Å) [NaS₆ octahedron, uneven bonds, angles 82 to 98°]", "Na2": "6 S (2 at 2.86, 2 at 2.89 and 2 at 3.09 Å) [NaS₆ octahedron, angles 80 to 94°]", "Sr": "6 S (4 at 2.95 and 2 at 2.96 Å) [SrS₆ octahedron, angles 79 to 96°]", "Np": "6 S (2 at 2.61 and 4 at 2.67 Å) [NpS₆ octahedron]", "S1": "1 Np at 2.61 Å, 3 Na (2 at 2.89 and 1 at 3.19 Å) and 2 Sr at 2.95 Å", "S2": "1 Np at 2.67 Å, 3 Na (1 at 2.84, 1 at 2.86 and 1 at 3.09 Å) and 2 Sr at 2.95 and 2.96 Å"}, "lowest_mixture_of_other_formulas": [{"formula": "Na2NpS3", "space_group": "C2/m", "share_of_atoms": 0.5, "formation_energy_eV_per_atom": -1.717, "structure_is_by_analogy": true}, {"formula": "SrS", "space_group": "Fm-3m", "share_of_atoms": 0.333, "formation_energy_eV_per_atom": -2.489, "structure_is_from": "the Materials Project"}, {"formula": "Na2S2", "space_group": "P6_3/mmc", "share_of_atoms": 0.167, "formation_energy_eV_per_atom": -1.01, "structure_is_from": "the Materials Project"}], "energy_above_that_mixture_meV_per_atom": 38}, "notes_on_the_results": {"notes": ["Through its 6 S, each Na shares edges with 6 Na, 4 Sr and 2 Np, and corners with 4 Sr and 2 Np. Through its 6 S, Sr shares edges with 6 Na, 3 Sr and 3 Np, and corners with 6 Na. Through its 6 S, Np shares edges with 6 Na and 6 Sr, and corners with 6 Na.", "Its gap is called direct or indirect in the zone of the magnetic cell, which is twice as large as the crystal's primitive cell and folds its bands. r²SCAN puts the filled 5f levels of neptunium too high and the empty ones too low, so the real gap may be much wider than r²SCAN's."]}, "run_times": {"relaxation_and_ground_state": ["The learned potential PET-OMat, first guess at the structure, which DFT may not use (12 atoms): 9 s on 4 vCPUs (AMD EPYC).", "r²SCAN+rVV10 single point, 2 runs (12 atoms): 24 s (80 k-points, light settings) and 2.5 min (36 k-points, spin-polarised) on 4 vCPUs (Intel Xeon).", "r²SCAN+rVV10 single point, 12 runs (spin-polarised): from 26 s (12 atoms, 80 k-points, light settings) to 4.8 min (24 atoms, 40 k-points, light settings) on 16 vCPUs (Intel Xeon), summing to 20 min.", "r²SCAN+rVV10 relaxation (12 atoms, 80 k-points, spin-polarised, 7 steps): 3.4 min on 16 vCPUs (Intel Xeon).", "r²SCAN+rVV10 single point with band energies, 4 runs (24 atoms, spin-polarised): from 1.7 min (24 k-points, bands at 11 k-points) to 4.2 min (80 k-points, bands at 89 k-points) on 16 vCPUs (Intel Xeon), summing to 12 min.", "r²SCAN+rVV10+SOC single point with band energies (24 atoms, 24 k-points, bands at 11 k-points): 13 min on 16 vCPUs (Intel Xeon).", "Together these used 13 vCPU-hours."]}}